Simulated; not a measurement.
{"formula": "La6Ru2Rh", "space_group": "C2/m", "property": "Bader charges", "method": {"name": "r²SCAN, with Bader's analysis of the density", "program": "our DFT code", "known_error": "In our tests on over 100 crystals, our DFT code's and VASP's mean charges of an element differed by 0.01 e in the median, and by about 0.3 e at most, in perchlorates, where our DFT code's match a calculation with all the electrons."}, "notes": ["A Bader charge is not an oxidation state: in a salt it's usually smaller, and in an alloy it also counts how the atoms share the space.", "Our own script averages the atoms' charges, and gives any maximum of the density on a bond between two like atoms of a non-metal or metalloid to those atoms."], "caution": "Some of these results are doubtful; see the notes after them.", "structure": {"cell": {"a": 12.2, "b": 4.266, "c": 11.468, "beta": 109.49}, "sites": [["La", "4i", 0.006, 0, 0.2535], ["La", "4i", 0.3297, 0, 0.4166], ["La", "4i", 0.334, 0, 0.9111], ["Ru", "4i", 0.3312, 0, 0.6716], ["Rh", "2a", 0, 0, 0]], "relaxed_in": "r²SCAN", "starting_structure": "a calculated one from the Alexandria database"}, "values": {"mean_charges_e": null}, "ground_state": {"method": "r²SCAN", "program": "our DFT code", "energy_above_hull_meV_per_atom": 32, "magnetic_order": "ferromagnetic", "kind_of_order_is_decided_in_this_method": false}, "notes_on_the_results": {"notes": ["A run for this analysis departs from the ground state's: a moment differs by 0.46 μB. So one of the two isn't converged, or they are in different states. For that reason its figures, which follow, don't count as the crystal's values.", "Bader charges, in e, as each element's mean: La +0.93, Ru −1.88 and Rh −1.85.", "The atoms' regions have mean volumes, in Å³, of: La 30.7, Ru 32.1 and Rh 32.6.", "The remaining notes are on the crystal's structure and ground state.", "The magnetic order is undecided, since the lowest states are too close to rank with confidence. DFT often gives a metal weak moments that the real one lacks, so this one's may not be real."]}, "run_times": {"this_property": ["Our DFT code, r²SCAN single point with Bader charges (9 atoms, 384 k-points, spin-polarised): 1.7 min on 16 vCPUs (AMD EPYC)."]}}